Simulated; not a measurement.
{"formula": "Li2Sn2S3", "space_group": "C2/m", "property": "Mössbauer parameters", "of": {"nucleus": "119Sn"}, "method": {"name": "r²SCAN", "program": "dft", "known_error": "In our tests its isomer shifts missed 27 measured ones by 0.12 mm/s on average, and its splittings were typically a quarter off, and too large for tin(II)."}, "notes": ["The parameters are for atoms at rest. Velocities are for the γ ray of 23.87 keV. The splitting has the sign of eQVzz, for the excited level's tabulated quadrupole moment Q of −132 mb (Stone, IAEA, INDC(NDS)-0833, 2021).", "The isomer shift is against CaSnO₃ or SnO₂, from the density at the nucleus by a straight line that is fitted to the measured shifts of 27 sites. How well it ranks similar crystals hasn't been tested.", "Spin–orbit coupling is left out, which can move the gradients at and beside Sn. In our tests it moved some heavy elements' by next to nothing, and Bi's in Bi₂Se₃ by over half."], "structure": {"cell": {"a": 13.277, "b": 4.094, "c": 6.424, "beta": 118.44}, "sites": [["Li", "4i", 0.1882, 0, 0.0487], ["Sn", "4i", 0.4063, 0, 0.6453], ["S", "2a", 0, 0, 0], ["S", "4i", 0.2294, 0, 0.7145]], "relaxed_in": "r²SCAN", "starting_structure": "a calculated one from the Alexandria database"}, "values": {"sites": {"Sn": {"isomer_shift_mm_per_s": 3.52, "quadrupole_splitting_mm_per_s": 1.27, "Vzz_1e21_V_per_m2": -15.3, "asymmetry": 0.0, "Vzz_axis": "towards a neighbouring S"}}}, "ground_state": {"method": "r²SCAN", "program": "dft", "energy_above_hull_meV_per_atom": 39, "magnetic_order": "none"}, "notes_on_the_results": {"notes": ["By Löwdin's projections, Sn's valence shell holds 1.81 s and 1.70 p electrons, of which the p orbital along the axis of Vzz holds 0.65 electrons, and the two across it 0.52 each on average. These counts move charge from anions to cations, so they compare only between sites with like neighbours, and to about 0.03 electron. In our tests an imbalance of under 0.2 electron followed the gradient poorly. In a few test crystals an s electron was worth about +3.6 mm/s of shift, and a p electron −0.4.", "The remaining notes are on the crystal's structure and ground state.", "At its size, the gap in r²SCAN is typically 20 to 40% too narrow, by our tests, and can be under half the real one."]}, "run_times": {"this_property": ["r²SCAN single point with electric field gradients (7 atoms, 240 k-points): 10 s on 4 vCPUs (Intel Xeon).", "r²SCAN single point (7 atoms, 240 k-points): 14 s on 4 vCPUs (Intel Xeon).", "Together these used 96 vCPU-seconds."]}}